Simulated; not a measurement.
{"formula": "MgNiIn", "space_group": "P2_1/m", "property": "electric field gradients and quadrupole couplings", "method": {"name": "r²SCAN", "program": "our DFT code", "known_error": "In our tests on 74 crystals, 83 quadrupole couplings of various elements lay typically 10% from the measured ones, and within 25% four times in five, though small ones can be far off."}, "notes": ["The gradients are for atoms at rest. Vzz is the tensor's principal value of largest size. A coupling is the size of eQVzz/h, for the isotope's tabulated quadrupole moment Q (Stone, IAEA, INDC(NDS)-0833, 2021).", "Spin–orbit coupling is left out, which can move the gradients at and beside In. In our tests it moved some heavy elements' by next to nothing, and Bi's in Bi₂Se₃ by over half.", "The gradient at Ni is less sure than the known error says. In our repeats of gradients over 0.3 × 10²¹ V/m² that passed our other checks, our DFT code's and VASP's sizes differed by over a quarter at 17 of 48 sites of Ni and 12 of 44 of Ir, against 4% of all others."], "caution": "Some of these results are doubtful; see the notes after them.", "values": {"sites": {"Mg": {"Vzz_1e21_V_per_m2": 2.36, "asymmetry": 0.63, "isotope": "25Mg", "quadrupole_coupling_size_MHz": 11.4, "highest_NQR_line_MHz": 3.2}, "Ni": {"Vzz_1e21_V_per_m2": 1.87, "asymmetry": 0.61, "isotope": "61Ni", "quadrupole_coupling_size_MHz": 7.31, "highest_NQR_line_MHz": 3.87}, "In": {"Vzz_1e21_V_per_m2": -19.3, "asymmetry": 0.89, "Vzz_axis": "towards a neighbouring Ni", "isotope": "115In", "quadrupole_coupling_size_MHz": 360, "highest_NQR_line_MHz": 56.0}}}, "structure": {"cell": {"a": 5.131, "b": 4.37, "c": 5.321, "beta": 107.84}, "sites": [["Mg", "2e", 0.1128, 0.25, 0.3819], ["Ni", "2e", 0.1093, 0.25, 0.8888], ["In", "2e", 0.6131, 0.25, 0.8776]], "relaxed_in": "r²SCAN", "starting_structure": "a calculated one from the Alexandria database"}, "ground_state": {"method": "r²SCAN", "program": "our DFT code", "energy_above_hull_meV_per_atom": 71, "magnetic_order": "none"}, "notes_on_the_results": {"notes": ["By Löwdin's projections, In's p orbital along the axis of Vzz holds 1.06 electrons, and the two across it 0.81 each on average. These counts move charge from anions to cations, so they compare only between sites with like neighbours, and to about 0.03 electron. In our tests such counts followed large changes of a gradient, but not always those of about 10%.", "At Mg and Ni, a coarser mesh of k-points may change the gradient by up to a quarter, or by 0.04 × 10²¹ V/m² where it is small.", "Where the asymmetry is near 1, Vzz's sign and axis say little.", "The remaining notes are on the crystal's structure and ground state.", "The crystal lies 71 meV per atom above another structure of this formula, one from Alexandria in space group Fddd."]}, "run_times": {"this_property": ["Our DFT code, r²SCAN single point with electric field gradients, 2 runs (6 atoms): 23 s (1,716 k-points) and 40 s (3,360 k-points) on 16 vCPUs (Intel Xeon).", "Our DFT code, r²SCAN single point (6 atoms, 768 k-points): 52 s on 4 vCPUs (Intel Xeon).", "Together these used 20 vCPU-minutes."]}}